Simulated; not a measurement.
{"formula": "C6H9Cl3O3", "space_group": "P2_1", "property": "spin–orbit splittings at the band edges", "method": {"name": "r²SCAN with spin–orbit coupling", "program": "dft", "known_error": "In our tests on 11 semiconductors with no atom heavier than tellurium, r²SCAN's split-off energies were typically 5% under the measured ones (in Carrier and Wei, arXiv:cond-mat/0403409), while its gaps are usually too narrow, and its spin splittings have had only one test against measurement (Sakano et al., arXiv:1205.3005)."}, "notes": ["The bands, and so the gap, were made self-consistent with spin–orbit coupling, with no atom moved.", "Coordinates of k are in the reciprocal axes of the conventional cell.", "The remaining notes are on the crystal's structure and ground state.", "In a crystal of molecules, the gap in r²SCAN+rVV10 was typically 35 to 45% narrower than by G₀W₀ in our tests."], "structure": {"cell": {"a": 8.525, "b": 5.595, "c": 10.719, "beta": 110.2}, "sites": [["C", "2a", 0.056, 0, 0.3875], ["C", "2a", 0.0867, 0.5473, 0.8615], ["C", "2a", 0.1051, 0.488, 0.73], ["C", "2a", 0.3164, 0.6048, 0.6437], ["C", "2a", 0.4386, 0.8012, 0.6356], ["C", "2a", 0.4333, 0.361, 0.2237], ["H", "2a", 0.0091, 0.4124, 0.8856], ["H", "2a", 0.0344, 0.9632, 0.4803], ["H", "2a", 0.0267, 0.7209, 0.8575], ["H", "2a", 0.1145, 0.1751, 0.3941], ["H", "2a", 0.1438, 0.8673, 0.3755], ["H", "2a", 0.1663, 0.3154, 0.734], ["H", "2a", 0.2083, 0.5494, 0.9406], ["H", "2a", 0.3697, 0.9673, 0.599], ["H", "2a", 0.4439, 0.3444, 0.4907], ["O", "2a", 0.2207, 0.67, 0.7113], ["O", "2a", 0.311, 0.412, 0.5908], ["O", "2a", 0.4807, 0.2137, 0.4466], ["Cl", "2a", 0.2701, 0.5399, 0.2442], ["Cl", "2a", 0.3438, 0.0929, 0.1401], ["Cl", "2a", 0.4721, 0.0222, 0.8742]], "relaxed_in": "r²SCAN+rVV10", "starting_structure": "a measured one from the Crystallography Open Database"}, "values": {"r²SCAN_gap_without_the_coupling_eV": 4.92, "r²SCAN_gap_with_the_coupling_eV": 4.92, "valence_top_at": "near k = (0.5, 0.33, 0)", "conduction_bottom_at": "near k = (0, 0.46, 0.5)", "valence_spin_splitting_meV": 9, "conduction_spin_splitting_meV": 0}, "ground_state": {"method": "r²SCAN+rVV10", "program": "dft", "energy_above_hull_meV_per_atom": 253, "magnetic_order": "none"}, "notes_on_the_results": {"notes": ["Without the coupling, neither edge is a threefold level that lies clear of the other bands, so no split-off energy is given.", "Spins at the valence edge: the band's two branches lie 9.0 meV apart. The edge lies 0.187 Å⁻¹ from the zone-boundary point k = (0.5, 0.5, 0), where time reversal makes them meet, and 32 meV higher than the band there. That is more than the splitting, so the edge has been moved by something else, and no linear coefficient describes it. Close to that point the band's branches part by 2αk, with α of 0.30 eV Å along [0 1 0] and next to nothing across it, which doesn't count as the edge's.", "Spins at the conduction edge: the band's two branches lie within 1 meV of each other. The edge lies 0.047 Å⁻¹ from the zone-boundary point k = (0, 0.5, 0.5), where time reversal makes them meet, and 4.4 meV lower than the band there. That is more than the splitting, so the edge has been moved by something else, and no linear coefficient describes it."]}, "run_times": {"this_property": ["r²SCAN single point (42 atoms, 24 k-points): 30 s on 4 vCPUs (Intel Xeon).", "r²SCAN single point (42 atoms, 96 k-points): 18 s on 16 vCPUs (AMD EPYC).", "r²SCAN single point with band energies, 4 runs (42 atoms, 24 k-points): from 8 s (bands at 20 k-points) to 23 s (bands at 62 k-points) on 16 vCPUs (AMD EPYC), summing to 63 s.", "r²SCAN+SOC single point with band energies (42 atoms, 24 k-points, with a search for the band edges over many further k-points): 1.9 min on 16 vCPUs (AMD EPYC).", "Together these used 54 vCPU-minutes."]}}